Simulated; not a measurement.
{"property": "core-level binding energies and their shifts (XPS)", "molecule": "Bi(NMe2)3", "molecule_name": "tris(dimethylamido)bismuth", "structure_from": "One conformer of a single free molecule, which r²SCAN+rVV10 in our DFT code relaxed from the learned potential OrbMol's. Some such vapours are largely dimers, and some of these compounds may never have been made.", "series": ["Core levels of compounds of Bi, as free molecules, changing the ligands", "Core levels of the compounds M(NMe2)3, as free molecules, changing the central atom M"], "definition": "A binding energy is the energy that takes one electron out of that atom's core shell, with the other electrons relaxed and the nuclei held, as in the main line of an X-ray photoelectron spectrum (XPS). It counts from the vacuum level. A shift is this line less the other, so that a positive one is a higher binding energy. Its initial-state part is the change in the depth of the shell's Kohn–Sham level without a hole, and its final-state part is the rest, which is negative where the hole is better screened. Satellites, multiplets and vibrations are left out.", "method": "Plane-wave PAW DFT in VASP 6.6.1, in r²SCAN, HSE06, RPBE and PBEsol, all on that one structure, with a cutoff of 450 eV, real-space projectors, Gaussian smearing of 0.05 eV and a cube 18 Å wide, with the Coulomb kernel cut off. The PAW files are Bi_d, C, N_GW and H. Each energy is the difference of two self-consistent total energies, with and without the hole (ΔSCF). The hole is spherical and has no spin, and the rest of the core is frozen. The runs have no spin. The electron leaves the molecule. With a hole the bands' fillings are held, with few or no empty bands, so VASP's warnings of too few bands and of their order are expected. The energy is minimised until a step gains under 3 meV, or for at most 40 steps (twice, if those still gain over 30), in PBEsol from the ground state's orbitals, and then in each other functional from the last one's. That aims at the state which grows out of the ground state, though where the hole pulls an empty level down, electrons can drift into it. Charges are Bader's, from critic2, and count the hole's own. They're only a rough guide to a shift, since a hole makes its atom's basin swell, and the border between two atoms of one element moves easily.", "scale": "The calculation gives only differences, so each functional is made to match one measured line of each element, which no shift depends on: Bi 4f7/2 at 157 eV from the Fermi level in bismuth (as given by the X-Ray Data Booklet), with HSE06 made to match r²SCAN on BiMe3 gas instead; C 1s at 290.84 eV in CH4 gas (as given by Wang and Chong, 2025); N 1s at 405.52 eV in NH3 gas (as given by Jana and Herbert, 2023). ", "known_errors": "Our lab check was on free molecules. r²SCAN missed 90 measured shifts between two gases or two atoms of one by 0.14 eV on average, or 7% of their mean size (HSE06 by 0.16 eV, RPBE by 0.21 eV and PBEsol by 0.17 eV), and by 0.8 at most, and had the right sign in 86 of the 86 of 0.2 eV or more. That met our own marks. It didn't cover all of this molecule's elements. The scale of Bi is set in a metallic crystal, and carries over to other materials less well. On such scales r²SCAN's binding energies of gases were off from measurements by -0.1 to +0.1 eV for Sn, -1.2 to -0.3 eV for Ti, -1.1 to -0.3 eV for Cr, +0.3 to +0.4 eV for Fe and +0.2 to +0.9 eV for Co (at most 0.3%), and no other element was tested. A distance between such a line and another element's has that error too, and shifts between like compounds should be surer. On the molecules by which we chose the PAW files, r²SCAN's shifts differed on average from those of all-electron PySCF, whose whole core relaxes, by 0.07 eV for Bi (2%; 3 molecules; 0.15 eV in the final-state part alone), 0.05 eV for C (1%; 10 molecules; 0.03 eV in the final-state part alone) and 0.04 eV for N (1%; 8 molecules; 0.02 eV in the final-state part alone). A line also depends on its structure: bonds 0.02 Å shorter moved one molecule's Hf 4f by 0.22 eV.", "lines": [{"line": "Bi 4f7/2", "atom": "Bi1", "which_is": "Bi bonded to 3 N", "atoms_like_it_with_itself": 1, "bond_lengths_ang": {"N": [2.15, 2.15, 2.15]}, "binding_energy_eV": {"r²SCAN": 163.76, "HSE06": 163.87, "RPBE": 163.67, "PBEsol": 163.71}, "shifts": [{"from": "free BiMe3's Bi bonded to 3 C", "eV": {"r²SCAN": 0.36, "HSE06": 0.47, "RPBE": 0.33, "PBEsol": 0.29}, "initial-state_part_in_r²SCAN_eV": 0.62, "final-state_part_in_r²SCAN_eV": -0.26}], "in_r²SCAN": {"bader_charge_without_and_with_the_hole_e": [1.41, 1.67]}}, {"line": "C 1s", "atom": "C2", "which_is": "C bonded to 3 H and N", "atoms_like_it_with_itself": 6, "bond_lengths_ang": {"H": [1.09, 1.1, 1.1], "N": [1.45]}, "binding_energy_eV": {"r²SCAN": 290.77, "HSE06": 290.78, "RPBE": 290.69, "PBEsol": 290.77}, "shifts": [{"from": "free CH4's C bonded to 4 H", "eV": {"r²SCAN": -0.07, "HSE06": -0.06, "RPBE": -0.16, "PBEsol": -0.07}, "initial-state_part_in_r²SCAN_eV": 0.85, "final-state_part_in_r²SCAN_eV": -0.92}], "in_r²SCAN": {"bader_charge_without_and_with_the_hole_e": [0.51, -0.74], "range_of_the_like_atoms'_initial-state_shifts_from_this_one_eV": [-0.1, 0.17]}}, {"line": "N 1s", "atom": "N3", "which_is": "N bonded to 2 C and Bi", "atoms_like_it_with_itself": 3, "bond_lengths_ang": {"C": [1.45, 1.45], "Bi": [2.15]}, "binding_energy_eV": {"r²SCAN": 403.01, "HSE06": 403.05, "RPBE": 402.95, "PBEsol": 403.2}, "shifts": [{"from": "free NH3's N bonded to 3 H", "eV": {"r²SCAN": -2.51, "HSE06": -2.47, "RPBE": -2.57, "PBEsol": -2.32}, "initial-state_part_in_r²SCAN_eV": -0.03, "final-state_part_in_r²SCAN_eV": -2.48}], "in_r²SCAN": {"bader_charge_without_and_with_the_hole_e": [-1.24, -1.17], "range_of_the_like_atoms'_initial-state_shifts_from_this_one_eV": [0.0, 0.08]}}], "agreement_of_the_functionals": {"shifts_whose_sign_they_agree_on": 2, "shifts_whose_sign_they_disagree_on": 0, "other_shifts_within_0.1_eV_of_zero_in_one_or_more": 1, "their_mean_span": "0.17 eV, or 18% of the shifts' mean size"}, "structure": {"about": "In Å. The atoms with lines are numbered.", "atoms": ["Bi1 0.00 0.00 0.00", "C2 -2.44 -1.84 -0.16", "N3 0.79 -1.93 0.54", "C -2.43 -0.15 -1.86", "N -1.62 -1.00 -1.01", "H -3.01 -0.77 -2.56", "H -3.16 0.47 -1.30", "H -1.79 0.52 -2.44", "H -3.17 -1.28 0.45", "H -1.81 -2.43 0.51", "H -3.02 -2.54 -0.78", "C 0.91 -2.98 -0.45", "C 1.91 -1.91 1.46", "H 0.86 -3.96 0.04", "H 0.09 -2.91 -1.16", "H 1.86 -2.94 -1.00", "H 1.82 -1.08 2.17", "H 2.89 -1.82 0.95", "H 1.94 -2.84 2.04", "C 1.96 1.41 -1.90", "N 0.82 0.52 -1.92", "C 0.92 -0.47 -2.97", "H 1.88 2.12 -1.07", "H 1.99 2.00 -2.83", "H 2.92 0.89 -1.81", "H 0.08 -1.17 -2.91", "H 0.87 0.02 -3.96", "H 1.86 -1.04 -2.94"]}, "run_times": ["the ground state of a molecule in VASP, in PBEsol and then RPBE and then r²SCAN and then HSE06 (28 atoms): 522 s on 16 vCPUs (AMD EPYC).", "a core hole of a molecule in VASP, in PBEsol and then RPBE and then r²SCAN and then HSE06, 3 runs (28 atoms): 248 to 493 s each on 16 vCPUs (AMD EPYC, Intel Xeon)."]}